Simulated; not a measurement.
{"formula": "MgS", "space_group": "P6_3mc", "property": "piezoelectric response", "method": {"name": "r²SCAN, from the Berry phases and stresses of strained cells, the Born charges and the vibrations at Γ, at 0 K", "program": "dft", "known_error": "In our tests of r²SCAN on three crystals like wurtzite, d₃₃ was 2 to 20% from the measured one, and a soft crystal's coefficients, or those whose electrons' and atoms' parts largely cancel, can be much further off."}, "notes": ["The coefficients are the independent ones of one domain, in Voigt's notation, with x along a and y in the plane of a and b. e is for a held strain, and d for a free crystal. Both change sign in the inverted crystal.", "The remaining notes are on the crystal's structure and ground state.", "The gap in r²SCAN is typically 20 to 30% too narrow, by our tests."], "values": {"largest_longitudinal_e_C_per_m2": 0.62, "largest_longitudinal_d_pC_per_N": 12.6, "largest_shear_d_pC_per_N": 16.2, "size_of_hydrostatic_d_pC_per_N": 1.3, "largest_longitudinal_g_mV_m_per_N": 180, "largest_thickness_coupling_k2_percent": 6.9, "largest_shear_thickness_coupling_k2_percent": 9.5, "largest_clamped_film_e31f_C_per_m2": 0.56, "largest_harvesting_figure_GPa": 4.9, "e_C_per_m2": {"e15": -0.19, "e31": -0.26, "e33": 0.62}, "d_pC_per_N": {"d15": -9.5, "d31": -5.7, "d33": 12.6}, "elastic_constants_GPa": {"C11": 90.7, "C12": 49.9, "C13": 42.8, "C33": 87.5, "C44": 20.0}}, "structure": {"cell": {"a": 4.029, "c": 6.455}, "sites": [["Mg", "2b", "1/3", "2/3", 0], ["S", "2b", "1/3", "2/3", 0.3806]], "relaxed_in": "r²SCAN", "starting_structure": "a calculated one from the Open Quantum Materials Database"}, "ground_state": {"method": "r²SCAN", "program": "dft", "energy_above_hull_meV_per_atom": 23, "magnetic_order": "none"}, "notes_on_the_results": {"notes": ["The longitudinal e is largest in size along c, at +0.62 C/m². Of that, −0.38 comes from the electrons with the atoms held, and +1.00 from the atoms' shifts, which follow the vibration at 322 cm⁻¹ (57% Mg and 43% S, by kinetic energy).", "A plate's most nearly longitudinal thickness vibration has a coupling k² of up to 6.9%, with the plate's normal along c. Along it, the static permittivity with the cell held is 6.7, and the stiffness against stretching is 87 GPa. A shear thickness vibration's k² is up to 9.5%, with the normal along any direction 33° from c. Its motion is along (x, y, z) = (0.85, 0.00, −0.52) if the normal lies between x and z, with an e of 0.37 C/m² in size and a stiffness at zero field of 22.7 GPa. The static permittivity along that normal is 6.5.", "In a film that its substrate holds in the plane, the transverse coefficient e₃₁,f, which is the charge on its faces for a stretch in the plane, is up to 0.56 C/m² in size, with the film's normal along c. With that normal, e₃₁,f is −0.56 C/m² for any stretch in the plane. Of the −0.56, +0.39 comes from the electrons with the atoms held, and −0.95 from the atoms' shifts, which follow the vibration at 322 cm⁻¹ (57% Mg and 43% S, by kinetic energy). The harvesting figure e₃₁,f²/ε is up to 4.9 GPa, with the normal along c, where the film's relative permittivity is 7.2.", "In size, the largest longitudinal d is 12.6 pC/N, along c. The largest voltage coefficient g of a plate with electrodes on its faces, which is d over the free crystal's permittivity, both along its normal, is 180 mV m/N, along c. The largest shear coefficient of any cut is 16.2 pC/N in size, with the field along any direction 32° from c, and the shear in a plane that contains the field. The hydrostatic coefficient, which is the polarisation that an equal pressure on all sides gives, is 1.3 pC/N in size. For a field along the polar axis, in whichever sense gives the larger result, the least of the three principal strain coefficients is −5.7 pC/N.", "The remaining notes are on the crystal's structure and ground state.", "The crystal lies 23 meV per atom above another structure of this formula, a measured one (COD 9008672) in space group Fm-3m."]}, "run_times": {"this_property": ["r²SCAN DFPT Γ-point phonons, permittivity and Born charges with their ground state (4 atoms, 144 k-points, further k-points of its own for the field's response): 23 s on 4 vCPUs (Intel Xeon).", "r²SCAN single point with Berry-phase polarisation, 5 runs (4 atoms, 144 k-points): 5 to 7 s each on 4 vCPUs (Intel Xeon), summing to 30 s.", "Together these used 3.5 vCPU-minutes."]}}